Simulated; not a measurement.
{"formula": "Ge2SiAs3", "space_group": "C2/m", "property": "point defect", "of": {"defect": "Se on As's site", "site": ["As", "4i", 0.3406, 0, 0.3256]}, "method": {"name": "DD-RSH-CAM supercell at one k-point, with the atoms held where r²SCAN+rVV10 left them after a search in PBEsol, and corrected for its size", "program": "VASP 6.6.1, with our DFT code for the band gap and the permittivities, and pydefect 0.10.1 for the correction", "known_error": "Seventeen donors' levels were 0.19 eV from measured ones on average, but the six deeper than 0.1 eV were 0.4 off and the worst 1.7."}, "notes": ["Charges from +1 to −1 were calculated, in a supercell of 48 atoms whose images lie 9.8 Å apart. There, at one mean-value k-point, away from Γ, VASP relaxed 13 defect structures with PBEsol, and then, with r²SCAN+rVV10, the best at each charge that the defect held. A relaxation stops, often at its first step in the second functional, once it is predicted to gain under 4 meV more in the first or 8 meV in the second, and that gain is counted. One that runs out of steps may have up to 50 meV left. The size correction (after Kumagai and Oba) uses a static permittivity of 10.0 to 13.4 by axis. Of three sites it is on the one that is lowest at a charge of +1, by 0.01 and 0.01 eV in PBEsol. Its other charges were started only there, and on another site its levels may differ.", "Only the nearest neighbours are listed, so longer bonds may be left out.", "A shallow level's depth isn't the hybrid's own, since the model takes its mass and permittivity from the study in r²SCAN."], "caution": "The crystal's structure or ground state is in some doubt; see the notes after the results.", "values": {"host_band_gap_eV": 1.11, "stable_charges": [1, 0], "transition_levels": [{"charges": "+1/0", "above_valence_band_eV": 1.07, "below_conduction_band_eV": 0.04, "kind": "shallow donor"}]}, "structure": {"cell": {"a": 16.115, "b": 3.741, "c": 9.607, "beta": 104.11}, "sites": [["Ge", "4i", 0.0685, 0, 0.0895], ["Ge", "4i", 0.2598, 0, 0.7049], ["Si", "4i", 0.371, 0, 0.5799], ["As", "4i", 0.0385, 0, 0.3313], ["As", "4i", 0.3406, 0, 0.3256], ["As", "4i", 0.3428, 0, 0.9547]], "relaxed_in": "r²SCAN+rVV10", "starting_structure": "a calculated one, made by putting other elements into a structure from the Materials Project or the Crystallography Open Database and relaxing it with the learned potential PET-OMat"}, "ground_state": {"method": "r²SCAN+rVV10", "program": "our DFT code", "energy_above_hull_meV_per_atom": 4, "magnetic_order": "none"}, "notes_on_the_results": {"notes": ["VASP then ran DD-RSH-CAM on three of the defect's structures and on the perfect cell, with the atoms held. Those are the states that were stable in r²SCAN or might become so, and the hybrid hasn't tested any other charge. The valence-band top is the perfect cell's highest level, moved by r²SCAN's step from its k-point to the true top, and the gap of 1.1 eV is DD-RSH-CAM's by our DFT code. DD-RSH-CAM's share of exact exchange falls from 100% at short range to 9% at long range, which is the inverse of the crystal's electronic permittivity, and is half way between at 0.4 Å.", "As the Fermi level rises through the gap, the defect's charge goes from +1 to 0. (+1/0) is shallow: no deeper state of its electron was found, and a hydrogen-like model with a calculated band mass of 0.4 free-electron masses binds it by roughly 0.038 eV. No negative state was found to be stable in the gap (though the crossing (+1/−1) lies only 0.22 eV inside the conduction band).", "Counting from the valence-band top, the study from r²SCAN+rVV10's energies, in HSE06's gap of 1.1 eV, has (+1/0) shallow, about 0.038 eV from the conduction-band bottom by a hydrogen-like model.", "At a charge of +1, it has 1 Si at 2.37 Å and 2 Ge at 2.50 Å, where As had 1 Si at 2.37 Å and 2 Ge at 2.44 Å.", "In DD-RSH-CAM some of the charge is in a band at a charge of 0, so that state is left out.", "These further numbers aren't settled. A state at a charge of 0 isn't counted, since some of the charge is in a band. If it is counted, then by DD-RSH-CAM's own states, at +1, 0 and −1, (+1/0) lies 0.25 eV inside the conduction band. The energy of so spread an electron depends on the cell. At its one k-point, the perfect crystal's lowest empty level lies 0.54 eV above the conduction-band bottom, and the electron gains up to 0.16 eV by exchange with itself.", "The remaining notes are on the crystal's structure and ground state.", "At its size, the gap in r²SCAN+rVV10 is typically 20 to 40% too narrow, by our tests, and can be under half the real one."]}, "run_times": {"this_property": ["Our DFT code, r²SCAN DFPT permittivity and Born charges with their ground state (12 atoms, 96 k-points, 432-point k-mesh for the density and further k-points of its own for the field's response): 2.2 min on 16 vCPUs (AMD EPYC).", "Our DFT code, RPA@r²SCAN dielectric matrix at one q-point with its ground state (12 atoms, 3 k-points, 1,172 empty bands, 150 eV screening cutoff): 25 s on 16 vCPUs (Intel Xeon).", "Our DFT code, DD-RSH-CAM single point (12 atoms, 60 k-points): 2.1 min on 16 vCPUs (Intel Xeon).", "Our DFT code, DD-RSH-CAM's screened stand-in single point with band energies (12 atoms, 60 k-points, bands at 6 k-points): 4.4 min on 16 vCPUs (Intel Xeon).", "Our DFT code, r²SCAN single point, 2 runs (12 atoms): 9 s (36 k-points) and 20 s (144 k-points) on 4 vCPUs (AMD EPYC).", "Our DFT code, r²SCAN single point with band energies (12 atoms, 96 k-points, bands at 140 k-points): 13 s on 16 vCPUs (AMD EPYC).", "Our DFT code, r²SCAN single point with band energies, 2 runs (12 atoms, 96 k-points): 17 s (bands at 14 k-points) and 18 s (bands at 15 k-points) on 4 vCPUs (AMD EPYC).", "Our DFT code, HSE06 single point with band energies (12 atoms, 60 k-points, bands at 6 k-points): 4.5 min on 16 vCPUs (Intel Xeon).", "Our DFT code, r²SCAN single point with band energies (12 atoms, 81 k-points, bands at 4 k-points): 16 s on 4 vCPUs (Intel Xeon).", "Our DFT code, r²SCAN DFPT Γ-point phonons, permittivity and Born charges with their ground state (12 atoms, 96 k-points, 432-point k-mesh for the density and further k-points of its own for the field's response): 5.2 min on 16 vCPUs (Intel Xeon).", "pydefect, finite-size charge corrections, 14 runs: 2 to 4 s each on 4 vCPUs, summing to 38 s.", "Its runs, timed or not, include those on the perfect crystal, and the semilocal search for the defect's structures."]}}